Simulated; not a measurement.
{"fragment": "SiH3CH3", "formula": "SiCH6", "covered_by": "PF3*, 3 in the cell, or 2.9 a nm²", "face": "δ-Ni₂Si(100)", "about": "Part of a network of reactions for the thermal atomic layer deposition of Ni2Si on itself. The slab was cut from the crystal at rev-vdW-DF2's lattice (a = 5.016, b = 3.715, c = 7.040 Å), and is 6.9 Å thick, with its lowest 44% of atoms held and Ni outermost. In rev-vdW-DF2 it had the lowest surface energy, by only 1 to 3%, of 57 endings of 9 low-index faces that aren't polar, each in its smallest cell, at chemical potentials midway between those of the film's equilibria with its two neighbouring solids. In rev-vdW-DF2's tests of this slab with Cl, CO and an adatom, a finer k-mesh than the energies' moved an energy of adsorption by up to 0.007 eV (0.5%), a wider cell (where the site was the same) by 0.009 eV (0.7%), and more held layers by 0.07 eV (5.0%), where the percentages are of those energies' mean size. The film is taken to be this form of the crystal, though it may grow in another, or be amorphous.", "method": "Plane-wave PAW DFT in our DFT code. rev-vdW-DF2 made the structures and vibrations, from starts that learned potentials proposed, and r²SCAN+rVV10, optB88-vdW and RPBE are single points on those structures. optB88-vdW is close kin to rev-vdW-DF2, so their agreement shows little. RPBE has no dispersion, so it binds large fragments too weakly, to the slab and to each other. A star marks what is adsorbed. Energies are electronic, with no zero-point energy unless they say so. PET-MAD ran with D3 dispersion. The slab is Ni48Si24, with its lowest 32 atoms held, in a cell of 1.05 nm² by 25 Å, with a dipole correction. Its k-mesh is 2×2 shifted for structures and 3×3 for energies, which are extrapolated from a Gaussian smearing of 0.2 eV. Each energy had a search for lower electronic states. rev-vdW-DF2's also tested for a magnet, and the other methods have spin only where it found one. In a bond or a structure the slab's atoms are marked (s) and the layer's (l), and z is from the slab's highest atom under the layer alone. Atoms count as bonded within 1.22 times the sum of their covalent radii plus 0.1 Å, and hollows of different stacking aren't told apart. Wavenumbers are with the slab held still, so by the reduced mass the stretch of a bond to one of its atoms is too low, by up to about half where that atom is much the lighter. The layer is held still too, so the stretch of a heavy atom's bond to one of its light atoms can be several times too low. The layer's copies are spectators, and whatever the equation names is added to them. Every structure has that same count, which stay whole on the slab but are arranged anew, and its energy is taken against the layer alone, as its own search arranged it, which needn't be the lowest way. What is added can squeeze the spectators into the rest of a small cell, which can cost more than on a wide face at this coverage. Only a metal atom that is added, bare or in a complex, may bond to spectators, and not if one of its ligands is their like. Any other bond to one counts as another species, and so as another step. Whether such a layer would form, or last at a process's temperature, isn't tested here.", "the_layer_alone_in_rev-vdW-DF2": {"copies_by_their_bonds": {"P to 1 Ni": 3}}, "known_errors": ["Against 9 binding energies of H, O and small molecules on Ru, Rh and Ir, derived from measurements, the mean absolute error was 0.33 eV (29% of the mean size) in rev-vdW-DF2, 0.49 (43%) in r²SCAN+rVV10, 0.33 (29%) in optB88-vdW and 0.29 (25%) in RPBE. In rev-vdW-DF2, all of them were too strong. RPBE's error is mostly that of NH₃ and two alkanes, which it binds too weakly or not at all. In rev-vdW-DF2, 7 differences between them of over 0.2 eV (0.61 on average) were 25% off, and 100% had the right sign. So rev-vdW-DF2 missed our pass mark (0.2 eV and 25%, with differences under 50% off and 85% right in sign). Trends between faces are barely tested. No measured case had a halogen, a precursor or a large ligand, or was on Mo or a compound.", "That check is of clean faces. Among spectators only two values were checked, water's binding among O on Ru and CO's barrier to burning among O on Rh (with 0.44 of a layer, against the measured 0.5), and the mean absolute error was 0.18 eV (20% of the mean size) in rev-vdW-DF2, 0.33 (37%) in r²SCAN+rVV10, 0.18 (21%) in optB88-vdW and 0.27 (30%) in RPBE. These are too few for a pass.", "A lower arrangement may exist. A fragment that is no step's reactant has seldom had such a start.", "Of 161 random states and tops on covered faces, a search twice as long from another seed found one lower by over 0.1 eV for 29 (18%), by 1.12 eV at most, and only a higher one for 25. It found one for 1 of the 2 that had none.", "In 14 random cases with no spin in the narrower cells, VASP's r²SCAN+rVV10 gave the saddles' heights over their two ends within 0.008 eV of this program's on average (1.0% of their mean size), and 0.04 eV at worst."], "search": "The learned potential PET-MAD relaxed 56 starts, and then 32 changes to the lowest. The starts brought the free molecule down onto the layer or into a hole in it, or took its poses from the clean face, so a lower form may lie behind a barrier. Some were set aside, as it broke up (10 starts); a spectator broke up (1 start). Another learned potential relaxed the lowest again. DFT relaxed 5 of the proposed structures.", "reaction": "SiH3CH3(g) → SiH3CH3*", "its_energy_eV": {"covered": {"rev-vdW-DF2": -1.64, "r²SCAN+rVV10": -1.82, "optB88-vdW": -1.6, "RPBE": -0.86, "range": "0.96 eV, 65% of their mean size (0.22 eV without RPBE)", "signs": "agree"}, "clean": {"rev-vdW-DF2": -1.8, "r²SCAN+rVV10": -2.1, "optB88-vdW": -1.67, "RPBE": -1.05}}, "rise_from_the_clean_face_eV": {"rev-vdW-DF2": 0.16, "r²SCAN+rVV10": 0.27, "optB88-vdW": 0.07, "RPBE": 0.19, "range": "0.20 eV, 116% of their mean size (0.20 eV without RPBE)", "signs": "agree"}, "entrance": "PET-MAD pressed the molecule through the layer onto the slab and lifted it off in several ways, and DFT relaxed only the highest point of the lowest one or two, with the height of its centre held and springs that keep its bonds from stretching far, which can raise it. A point whose layer then moved by over 0.8 Å is passed over, so the easiest way in may be lower. It lay 5.1 Å from the slab, and at -0.14 eV against the free molecule in rev-vdW-DF2. So no clear barrier over the gas was seen, but the potential may hide one further in. The layer moved by up to 0.5 Å in that relaxation, so a point further in may lie higher.", "in_rev-vdW-DF2": {"bonded": "Si to 2 Ni; H to 1 Ni (×2)", "bonded_on_the_clean_face": "Si to 2 Ni; H to 1 Ni (×2)", "bonds_to_the_slab_Å": {"Si5–Ni(s)": [2.31, 2.32], "H7–Ni(s)": [1.54], "H8–Ni(s)": [1.57]}, "own_bonds_Å": {"C1–H2": 1.1, "C1–H3": 1.1, "C1–H4": 1.1, "C1–Si5": 1.87, "Si5–H6": 1.49, "Si5–H7": 1.82, "Si5–H8": 1.73}, "bader_charge_e": 0.11, "bader_charges_e": {"C1": -0.72, "H2": 0.03, "H3": 0.02, "H4": 0.03, "Si5": 2.15, "H6": -0.65, "H7": -0.33, "H8": -0.44}, "work_function_eV": {"the_layer_alone": 5.45, "with_it": 5.16}, "wavenumbers_cm-1": "70 118 170 200 207 266 401 479 645 664 698 749 790 872 1041 1234 1399 1409 1620 1706 2148 2944 3019 3033", "to_the_nearest_spectators_Å": ["H3–P(l) 3.11", "H6–P(l) 3.16", "H8–P(l) 4.13"], "structure_Å": "C1 0.00 0.00 2.93; H2 -0.44 -0.66 3.69; H3 0.80 -0.54 2.41; H4 0.45 0.87 3.44; Si5 -1.29 0.63 1.73; H6 -2.16 1.62 2.43; H7 -0.18 1.87 0.99; H8 -2.40 -0.69 1.60; Ni(s) -0.56 1.27 -0.38; Ni(s) -2.28 -0.58 0.03; P(l) 0.39 -3.60 2.00; P(l) -5.28 1.97 2.02; P(l) -5.22 -3.70 1.72"}, "doubts": ["Some of these results are doubtful; see the notes after them."], "notes_on_the_results": {"doubts": ["On PET-MAD 11 of 56 starts of SiH3CH3* broke up, so it may split where it reaches the slab, as most of those starts put it in a ready hole in the layer. Its state is only the lowest that stayed whole.", "On PET-MAD 7 of 40 starts of SiH3CH3* on the clean face broke up, so it may split as it lands. Its state is only the lowest that stayed whole."]}, "run_times": ["a search for a fragment's layers with the learned potential PET-MAD (120 atoms): 4,139 s on 16 vCPUs (AMD EPYC).", "anneals by molecular dynamics, and relaxations with a learned potential, and not DFT (84 atoms): 119 s on one shared H100.", "relaxations with a learned potential, and not DFT, 2 runs (84 to 92 atoms): 1 s each on one shared H100.", "rev-vdW-DF2 relaxation of a slab in our DFT code, 10 runs (84 to 92 atoms): 84 to 208 s each on 16 vCPUs (AMD EPYC, Intel Xeon).", "rev-vdW-DF2 single point on a slab in our DFT code, with a search for lower electronic states, 7 runs (84 to 92 atoms): 36 to 655 s each on 16 vCPUs (AMD EPYC, Intel Xeon).", "a search for a fragment's poses with the learned potential PET-MAD (80 atoms): 400 s on 16 vCPUs (AMD EPYC).", "a search for a fragment's poses among spectators with the learned potential PET-MAD (92 atoms): 1,322 s on 16 vCPUs (Intel Xeon).", "r²SCAN+rVV10 single point on a slab in our DFT code, with a search for lower electronic states, 4 runs (84 to 92 atoms): 154 to 217 s each on 16 vCPUs (AMD EPYC).", "optB88-vdW single point on a slab in our DFT code, with a search for lower electronic states, 4 runs (84 to 92 atoms): 66 to 151 s each on 16 vCPUs (AMD EPYC, Intel Xeon).", "RPBE single point on a slab in our DFT code, with a search for lower electronic states, 4 runs (84 to 92 atoms): 37 to 82 s each on 16 vCPUs (AMD EPYC, Intel Xeon).", "rev-vdW-DF2 force constants of an adsorbate by finite differences in our DFT code, 2 runs (92 atoms): 312 to 336 s each on 16 vCPUs (AMD EPYC).", "rev-vdW-DF2 relaxation with a molecule's height held in our DFT code, with the learned potential PET-MAD choosing the steps, 2 runs (92 atoms): 97 to 238 s each on 16 vCPUs (AMD EPYC, Intel Xeon)."]}